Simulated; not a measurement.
{"fragment": "CHCHCHC", "formula": "C4H3", "face": "Rh(211)", "about": "Part of a network of reactions for the thermal atomic layer deposition of Rh on itself. The slab was cut from the crystal at rev-vdW-DF2's lattice (a = 3.811 Å), and is 8.4 Å thick, with its lowest 50% of atoms held. It has (111) terraces three atoms wide, between (100) steps. In rev-vdW-DF2's tests of this slab with Cl, CO and an adatom, a finer k-mesh than the energies' moved an energy of adsorption by up to 0.02 eV (1.3%), a wider cell (where the site was the same) by 0.006 eV (0.4%), and more held layers by 0.03 eV (1.7%), where the percentages are of those energies' mean size. The clean slab has no moment in rev-vdW-DF2, but r²SCAN+rVV10 has a magnetic state that is 2 meV an atom lower, which isn't used.", "method": "Plane-wave PAW DFT. rev-vdW-DF2 made the structures and vibrations, from starts that learned potentials proposed, and r²SCAN+rVV10, optB88-vdW and RPBE are single points on those structures. optB88-vdW is close kin to rev-vdW-DF2, so their agreement shows little, and RPBE has no dispersion, so it binds large fragments too weakly. A star marks what is adsorbed. Each fragment is alone in its cell on a clean face, where a film that grows is crowded and rough. Energies are electronic, with no zero-point energy unless they say so. The slab is Rh72, with its lowest 36 atoms held, in a cell of 1.07 nm² by 25 Å, with a dipole correction. Its k-mesh is 2×2 shifted for structures and 3×3 for energies, which are extrapolated from a Gaussian smearing of 0.2 eV. Each energy had a search for lower electronic states. rev-vdW-DF2's also tested for a magnet, and the other methods have spin only where it found one. Free molecules and solids were relaxed in rev-vdW-DF2 too, in cells and meshes of their own, and each method has one cutoff for them and the slab. Atoms count as bonded within 1.22 times the sum of their covalent radii plus 0.1 Å, and hollows of different stacking aren't told apart. Wavenumbers are with the slab held still, so by the reduced mass the stretch of a bond to one of its atoms is too low, by up to about half where that atom is much the lighter.", "search": "The learned potential PET-MAD relaxed 112 starts, which were made by docking it at random sites. It then tried 64 changes to the lowest. Another learned potential relaxed 144 more starts. DFT relaxed 5 of the proposed structures.", "known_errors": ["Against 9 binding energies of H, O and small molecules on Ru, Rh and Ir, derived from measurements, the mean absolute error was 0.33 eV (29% of the mean size) in rev-vdW-DF2, 0.49 (43%) in r²SCAN+rVV10, 0.33 (29%) in optB88-vdW and 0.29 (25%) in RPBE. In rev-vdW-DF2, all of them were too strong. RPBE's error is mostly that of NH₃ and two alkanes, which it binds too weakly or not at all. In rev-vdW-DF2, 7 differences between them of over 0.2 eV (0.61 on average) were 25% off, and 100% had the right sign. So rev-vdW-DF2 missed our pass mark (0.2 eV and 25%, with differences under 50% off and 85% right in sign). Trends between faces are barely tested. No measured case had a halogen, a precursor or a large ligand, or was on Mo or a compound.", "A random 75 early fragments were searched again, about three times as hard and from another seed. In rev-vdW-DF2 that found a state over 0.1 eV lower (3% of a mean formation energy) in 6 of them, by at most 0.8 eV. The larger ones among them had had about 50 to 65 starts on PET-MAD, where later ones have 112."], "first_starts_that_became_something_else_on_PET-MAD": {"CHCCHC* + H*": 3, "CHCHCCH*": 1, "CHCHCC* + H*": 1, "cyclo[CCHCHCH]*": 1}, "formation_energy_eV": {"reaction": "4 CH4(g) → CHCHCHC* + 6.5 H2(g)", "rev-vdW-DF2": 3.23, "r²SCAN+rVV10": 3.54, "optB88-vdW": 3.36, "RPBE": 4.85, "range": "1.62 eV, 43% of their mean size (0.31 eV without RPBE)", "signs": "agree"}, "in_rev-vdW-DF2": {"bonded": "C to 3 Rh; C to 1 Rh (×2); C to 2 Rh", "bonds_to_the_slab_Å": {"C1–Rh(s)": [1.98, 1.99, 2.0], "C2–Rh(s)": [2.28], "C4–Rh(s)": [2.34], "C6–Rh(s)": [2.03, 2.04]}, "own_bonds_Å": {"C1–C2": 1.45, "C2–H3": 1.1, "C2–C4": 1.43, "C4–H5": 1.1, "C4–C6": 1.45, "C6–H7": 1.1}, "bader_charge_e": -0.51, "bader_charges_e": {"C1": -0.33, "C2": -0.06, "H3": 0.07, "C4": -0.08, "H5": 0.05, "C6": -0.21, "H7": 0.05}, "work_function_eV": {"clean": 5.15, "with_it": 4.72}, "d_band_centre_of_the_bonded_atoms_when_clean_eV": -1.78, "largest_move_of_a_slab_atom_Å": 0.22, "wavenumbers_cm-1": "172 265 326 345 385 488 495 564 694 727 761 863 929 1056 1104 1165 1306 1338 2957 3009 3025", "poses_and_their_eV_above_it_on_the_structures_mesh": [["C to 3 Rh; C to 1 Rh (×2); C to 2 Rh", 0.0], ["C to 3 Rh; C to 1 Rh (×2); C to 2 Rh", 0.11], ["C to 3 Rh; C to 2 Rh", 0.23], ["C to 3 Rh; C to 1 Rh (×2); C to 2 Rh", 0.38], ["C to 3 Rh (×2); C to 1 Rh (×2)", 0.43]], "structure_Å": "C1 0.00 0.00 0.20; C2 -0.72 -0.79 1.18; H3 -0.13 -1.37 1.90; C4 -2.09 -0.50 1.49; H5 -2.43 -0.81 2.49; C6 -2.92 0.49 0.82; H7 -3.42 1.23 1.46; Rh(s) -0.65 -0.79 -1.50; Rh(s) 1.81 0.05 -0.61; Rh(s) -0.29 1.81 -0.61; Rh(s) -1.96 -2.39 0.11; Rh(s) -2.74 0.97 -1.16; Rh(s) -4.22 -0.84 -0.01"}, "run_times": ["a search for a fragment's poses with the learned potential PET-MAD (79 atoms): 488 s on 16 vCPUs (AMD EPYC).", "relaxations with a learned potential, and not DFT (79 atoms): 23 s on one shared H100.", "rev-vdW-DF2 relaxation of a slab, 6 runs (72 to 79 atoms): 34 to 292 s each on 16 vCPUs (AMD EPYC, Intel Xeon).", "rev-vdW-DF2 single point on a slab, with a search for lower electronic states, 3 runs (72 to 79 atoms): 25 to 385 s each on 16 vCPUs (AMD EPYC).", "r²SCAN+rVV10 single point on a slab, with a search for lower electronic states, 2 runs (72 to 79 atoms): 122 to 224 s each on 16 vCPUs (AMD EPYC).", "optB88-vdW single point on a slab, with a search for lower electronic states, 2 runs (72 to 79 atoms): 38 to 50 s each on 16 vCPUs (AMD EPYC).", "RPBE single point on a slab, with a search for lower electronic states, 2 runs (72 to 79 atoms): 29 to 54 s each on 16 vCPUs (AMD EPYC).", "rev-vdW-DF2 force constants of an adsorbate by finite differences in the DFT code, 2 runs (79 atoms): 437 to 897 s each on 16 vCPUs (AMD EPYC, Intel Xeon)."]}